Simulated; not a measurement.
{"formula": "BaSi2O5", "space_group": "Pnma", "property": "shifts of the vibrations at Γ with pressure", "method": {"name": "harmonic modes at Γ, from force constants by perturbation theory in r²SCAN, in cells with 2% less and more volume, with the shape and atoms relaxed", "program": "The DFT code, with our own scripts for the modes and their slopes", "known_error": "In our tests on 14 insulators without moments, half of 62 measured slopes, all under 10 cm⁻¹ per GPa, were met within 0.4, and nine in ten within 1.1."}, "notes": ["A Grüneisen parameter is −d ln ν/d ln V, and a slope is that times the frequency over the bulk modulus, both at zero pressure and 0 K.", "In our tests, two codes' Grüneisen parameters differed by up to 0.15 for lines above 170 cm⁻¹, and mostly by up to 0.4 for those from 90 to 150, and none under 90 was compared. For a line near 90 cm⁻¹ that pressure softens fast, they were −5.9 and −4.4.", "Polar modes are taken at their transverse frequencies.", "The remaining notes are on the crystal's structure and ground state.", "The gap in r²SCAN is typically 20 to 30% too narrow, by our tests."], "values": {"highest_mode_slope_cm-1_per_GPa": 5.7, "highest_mode_gruneisen_parameter": 0.28, "least_gruneisen_parameter_of_modes_from_50_cm-1": -0.2, "modes": [{"frequency_cm-1": 53, "symmetry": "Au", "allowed_in": "neither Raman nor infrared", "gruneisen_parameter": 1.4, "slope_cm-1_per_GPa": 1.2, "kinetic_energy_and_motion": "O 70%, Si 27%"}, {"frequency_cm-1": 56, "symmetry": "Ag", "allowed_in": "Raman", "gruneisen_parameter": 0.0, "slope_cm-1_per_GPa": 0.0, "kinetic_energy_and_motion": "Ba 64%, O 20%, Si 16%"}, {"frequency_cm-1": 59, "symmetry": "B3u", "allowed_in": "infrared", "gruneisen_parameter": 2.1, "slope_cm-1_per_GPa": 2.2, "kinetic_energy_and_motion": "Ba 95%"}, {"frequency_cm-1": 70, "symmetry": "B3g", "allowed_in": "Raman", "gruneisen_parameter": 3.3, "slope_cm-1_per_GPa": 4.0, "kinetic_energy_and_motion": "O 45%, Si 33%, Ba 22%"}, {"frequency_cm-1": 70, "symmetry": "B1g", "allowed_in": "Raman", "gruneisen_parameter": -0.2, "slope_cm-1_per_GPa": -0.3, "kinetic_energy_and_motion": "O 71%, Si 27%"}, {"frequency_cm-1": 70, "symmetry": "B2g", "allowed_in": "Raman", "gruneisen_parameter": 2.5, "slope_cm-1_per_GPa": 3.0, "kinetic_energy_and_motion": "Ba 99%"}, {"frequency_cm-1": 72, "symmetry": "Au", "allowed_in": "neither Raman nor infrared", "gruneisen_parameter": 1.5, "slope_cm-1_per_GPa": 1.9, "kinetic_energy_and_motion": "Ba 92%"}, {"frequency_cm-1": 90, "symmetry": "Ag", "allowed_in": "Raman", "gruneisen_parameter": 2.3, "slope_cm-1_per_GPa": 3.6, "kinetic_energy_and_motion": "Ba 56%, O 27%, Si 18%"}, {"frequency_cm-1": 92, "symmetry": "B1u", "allowed_in": "infrared", "gruneisen_parameter": 2.7, "slope_cm-1_per_GPa": 4.3, "kinetic_energy_and_motion": "Ba 51%, O 29%, Si 20%"}, {"frequency_cm-1": 97, "symmetry": "B2g", "allowed_in": "Raman", "gruneisen_parameter": 2.5, "slope_cm-1_per_GPa": 4.2, "kinetic_energy_and_motion": "Ba 96%"}, {"frequency_cm-1": 101, "symmetry": "Ag", "allowed_in": "Raman", "gruneisen_parameter": 3.0, "slope_cm-1_per_GPa": 5.2, "kinetic_energy_and_motion": "Ba 76%"}, {"frequency_cm-1": 110, "symmetry": "B2u", "allowed_in": "infrared", "gruneisen_parameter": 3.3, "slope_cm-1_per_GPa": 6.3, "kinetic_energy_and_motion": "Ba 49%, O 31%, Si 20%"}, {"frequency_cm-1": 111, "symmetry": "B3g", "allowed_in": "Raman", "gruneisen_parameter": 0.9, "slope_cm-1_per_GPa": 1.9, "kinetic_energy_and_motion": "Ba 59%, O 24%, Si 17%"}, {"frequency_cm-1": 119, "symmetry": "B1g", "allowed_in": "Raman", "gruneisen_parameter": 1.9, "slope_cm-1_per_GPa": 4.0, "kinetic_energy_and_motion": "Ba 91%"}, {"frequency_cm-1": 121, "symmetry": "B2g", "allowed_in": "Raman", "gruneisen_parameter": 2.1, "slope_cm-1_per_GPa": 4.6, "kinetic_energy_and_motion": "O 67%, Si 32%"}, {"frequency_cm-1": 126, "symmetry": "B1u", "allowed_in": "infrared", "gruneisen_parameter": 1.8, "slope_cm-1_per_GPa": 4.0, "kinetic_energy_and_motion": "Ba 68%, O 29%"}, {"frequency_cm-1": 129, "symmetry": "Ag", "allowed_in": "Raman", "gruneisen_parameter": 3.0, "slope_cm-1_per_GPa": 6.8, "kinetic_energy_and_motion": "O 92%"}, {"frequency_cm-1": 129, "symmetry": "B2u", "allowed_in": "infrared", "gruneisen_parameter": 2.6, "slope_cm-1_per_GPa": 6.0, "kinetic_energy_and_motion": "O 72%, Si 28%"}, {"frequency_cm-1": 133, "symmetry": "B3u", "allowed_in": "infrared", "gruneisen_parameter": 2.8, "slope_cm-1_per_GPa": 6.6, "kinetic_energy_and_motion": "O 56%, Ba 32%"}, {"frequency_cm-1": 140, "symmetry": "B1u", "allowed_in": "infrared", "gruneisen_parameter": 2.6, "slope_cm-1_per_GPa": 6.4, "kinetic_energy_and_motion": "O 73%, Ba 23%"}, {"frequency_cm-1": 148, "symmetry": "B3g", "allowed_in": "Raman", "gruneisen_parameter": 3.0, "slope_cm-1_per_GPa": 7.7, "kinetic_energy_and_motion": "O 61%, Si 23%, Ba 16%"}, {"frequency_cm-1": 171, "symmetry": "B2g", "allowed_in": "Raman", "gruneisen_parameter": 2.37, "slope_cm-1_per_GPa": 7.1, "kinetic_energy_and_motion": "O 82%"}, {"frequency_cm-1": 173, "symmetry": "B3u", "allowed_in": "infrared", "gruneisen_parameter": 2.39, "slope_cm-1_per_GPa": 7.3, "kinetic_energy_and_motion": "O 69%, Ba 21%"}, {"frequency_cm-1": 184, "symmetry": "Au", "allowed_in": "neither Raman nor infrared", "gruneisen_parameter": 0.44, "slope_cm-1_per_GPa": 1.4, "kinetic_energy_and_motion": "O 92%"}, {"frequency_cm-1": 188, "symmetry": "B1g", "allowed_in": "Raman", "gruneisen_parameter": 0.19, "slope_cm-1_per_GPa": 0.6, "kinetic_energy_and_motion": "O 83%"}, {"frequency_cm-1": 195, "symmetry": "B1u", "allowed_in": "infrared", "gruneisen_parameter": 0.8, "slope_cm-1_per_GPa": 2.7, "kinetic_energy_and_motion": "O 86%"}, {"frequency_cm-1": 196, "symmetry": "Ag", "allowed_in": "Raman", "gruneisen_parameter": 1.22, "slope_cm-1_per_GPa": 4.2, "kinetic_energy_and_motion": "O 90%"}, {"frequency_cm-1": 198, "symmetry": "Au", "allowed_in": "neither Raman nor infrared", "gruneisen_parameter": 1.67, "slope_cm-1_per_GPa": 5.8, "kinetic_energy_and_motion": "O 76%, Si 19%"}, {"frequency_cm-1": 222, "symmetry": "B1g", "allowed_in": "Raman", "gruneisen_parameter": 1.68, "slope_cm-1_per_GPa": 6.6, "kinetic_energy_and_motion": "O 82%, Si 15%"}, {"frequency_cm-1": 240, "symmetry": "B3u", "allowed_in": "infrared", "gruneisen_parameter": 0.56, "slope_cm-1_per_GPa": 2.4, "kinetic_energy_and_motion": "O 92%"}, {"frequency_cm-1": 243, "symmetry": "B2g", "allowed_in": "Raman", "gruneisen_parameter": 0.44, "slope_cm-1_per_GPa": 1.9, "kinetic_energy_and_motion": "O 90%"}, {"frequency_cm-1": 251, "symmetry": "B2u", "allowed_in": "infrared", "gruneisen_parameter": 0.64, "slope_cm-1_per_GPa": 2.8, "kinetic_energy_and_motion": "O 95%"}, {"frequency_cm-1": 264, "symmetry": "B3g", "allowed_in": "Raman", "gruneisen_parameter": 0.6, "slope_cm-1_per_GPa": 2.8, "kinetic_energy_and_motion": "O 96%"}, {"frequency_cm-1": 288, "symmetry": "Ag", "allowed_in": "Raman", "gruneisen_parameter": 1.3, "slope_cm-1_per_GPa": 6.6, "kinetic_energy_and_motion": "O 97%"}, {"frequency_cm-1": 290, "symmetry": "B1u", "allowed_in": "infrared", "gruneisen_parameter": 1.06, "slope_cm-1_per_GPa": 5.4, "kinetic_energy_and_motion": "O 96%"}, {"frequency_cm-1": 309, "symmetry": "B3u", "allowed_in": "infrared", "gruneisen_parameter": 0.7, "slope_cm-1_per_GPa": 3.8, "kinetic_energy_and_motion": "O 81%, Si 19%"}, {"frequency_cm-1": 314, "symmetry": "B2g", "allowed_in": "Raman", "gruneisen_parameter": 0.73, "slope_cm-1_per_GPa": 4.0, "kinetic_energy_and_motion": "O 84%, Si 16%"}, {"frequency_cm-1": 316, "symmetry": "B2u", "allowed_in": "infrared", "gruneisen_parameter": 0.38, "slope_cm-1_per_GPa": 2.1, "kinetic_energy_and_motion": "O 82%, Si 17%"}, {"frequency_cm-1": 330, "symmetry": "B3g", "allowed_in": "Raman", "gruneisen_parameter": 0.54, "slope_cm-1_per_GPa": 3.1, "kinetic_energy_and_motion": "O 84%"}, {"frequency_cm-1": 331, "symmetry": "Au", "allowed_in": "neither Raman nor infrared", "gruneisen_parameter": 0.15, "slope_cm-1_per_GPa": 0.9, "kinetic_energy_and_motion": "O 64%, Si 36%"}, {"frequency_cm-1": 332, "symmetry": "B1g", "allowed_in": "Raman", "gruneisen_parameter": 0.18, "slope_cm-1_per_GPa": 1.0, "kinetic_energy_and_motion": "O 64%, Si 36%"}, {"frequency_cm-1": 338, "symmetry": "Ag", "allowed_in": "Raman", "gruneisen_parameter": 0.33, "slope_cm-1_per_GPa": 2.0, "kinetic_energy_and_motion": "O 87%"}, {"frequency_cm-1": 356, "symmetry": "B1u", "allowed_in": "infrared", "gruneisen_parameter": 0.51, "slope_cm-1_per_GPa": 3.2, "kinetic_energy_and_motion": "O 82%, Si 17%"}, {"frequency_cm-1": 374, "symmetry": "B2g", "allowed_in": "Raman", "gruneisen_parameter": 0.75, "slope_cm-1_per_GPa": 5.0, "kinetic_energy_and_motion": "O 94%"}, {"frequency_cm-1": 382, "symmetry": "Au", "allowed_in": "neither Raman nor infrared", "gruneisen_parameter": 0.24, "slope_cm-1_per_GPa": 1.6, "kinetic_energy_and_motion": "O 55%, Si 45%"}, {"frequency_cm-1": 384, "symmetry": "B1g", "allowed_in": "Raman", "gruneisen_parameter": 0.27, "slope_cm-1_per_GPa": 1.8, "kinetic_energy_and_motion": "O 56%, Si 44%"}, {"frequency_cm-1": 390, "symmetry": "B3u", "allowed_in": "infrared", "gruneisen_parameter": 0.73, "slope_cm-1_per_GPa": 5.0, "kinetic_energy_and_motion": "O 90%"}, {"frequency_cm-1": 429, "symmetry": "B2g", "allowed_in": "Raman", "gruneisen_parameter": 0.33, "slope_cm-1_per_GPa": 2.5, "kinetic_energy_and_motion": "O 97%"}, {"frequency_cm-1": 430, "symmetry": "B3u", "allowed_in": "infrared", "gruneisen_parameter": 0.32, "slope_cm-1_per_GPa": 2.4, "kinetic_energy_and_motion": "O 97%"}, {"frequency_cm-1": 448, "symmetry": "B2u", "allowed_in": "infrared", "gruneisen_parameter": 0.06, "slope_cm-1_per_GPa": 0.5, "kinetic_energy_and_motion": "O 64%, Si 36%"}, {"frequency_cm-1": 450, "symmetry": "B3g", "allowed_in": "Raman", "gruneisen_parameter": 0.08, "slope_cm-1_per_GPa": 0.6, "kinetic_energy_and_motion": "O 64%, Si 36%"}, {"frequency_cm-1": 457, "symmetry": "Ag", "allowed_in": "Raman", "gruneisen_parameter": 0.63, "slope_cm-1_per_GPa": 5.1, "kinetic_energy_and_motion": "O 89%"}, {"frequency_cm-1": 459, "symmetry": "Au", "allowed_in": "neither Raman nor infrared", "gruneisen_parameter": 0.35, "slope_cm-1_per_GPa": 2.8, "kinetic_energy_and_motion": "O 70%, Si 30%"}, {"frequency_cm-1": 461, "symmetry": "B1u", "allowed_in": "infrared", "gruneisen_parameter": 0.69, "slope_cm-1_per_GPa": 5.6, "kinetic_energy_and_motion": "O 91%"}, {"frequency_cm-1": 462, "symmetry": "B1g", "allowed_in": "Raman", "gruneisen_parameter": 0.35, "slope_cm-1_per_GPa": 2.9, "kinetic_energy_and_motion": "O 71%, Si 29%"}, {"frequency_cm-1": 472, "symmetry": "B1u", "allowed_in": "infrared", "gruneisen_parameter": 0.16, "slope_cm-1_per_GPa": 1.3, "kinetic_energy_and_motion": "O 52%, Si 48%"}, {"frequency_cm-1": 473, "symmetry": "Ag", "allowed_in": "Raman", "gruneisen_parameter": 0.16, "slope_cm-1_per_GPa": 1.4, "kinetic_energy_and_motion": "O 51%, Si 49%"}, {"frequency_cm-1": 488, "symmetry": "B2u", "allowed_in": "infrared", "gruneisen_parameter": 0.04, "slope_cm-1_per_GPa": 0.3, "kinetic_energy_and_motion": "O 66%, Si 34%"}, {"frequency_cm-1": 488, "symmetry": "B3g", "allowed_in": "Raman", "gruneisen_parameter": 0.04, "slope_cm-1_per_GPa": 0.3, "kinetic_energy_and_motion": "O 65%, Si 35%"}, {"frequency_cm-1": 514, "symmetry": "B3u", "allowed_in": "infrared", "gruneisen_parameter": 0.07, "slope_cm-1_per_GPa": 0.7, "kinetic_energy_and_motion": "O 69%, Si 31%"}, {"frequency_cm-1": 528, "symmetry": "B2g", "allowed_in": "Raman", "gruneisen_parameter": 0.1, "slope_cm-1_per_GPa": 0.9, "kinetic_energy_and_motion": "O 71%, Si 29%"}, {"frequency_cm-1": 532, "symmetry": "Ag", "allowed_in": "Raman", "gruneisen_parameter": 0.86, "slope_cm-1_per_GPa": 8.1, "kinetic_energy_and_motion": "O 77%, Si 23%"}, {"frequency_cm-1": 534, "symmetry": "B1u", "allowed_in": "infrared", "gruneisen_parameter": 0.86, "slope_cm-1_per_GPa": 8.1, "kinetic_energy_and_motion": "O 76%, Si 24%"}, {"frequency_cm-1": 595, "symmetry": "Au", "allowed_in": "neither Raman nor infrared", "gruneisen_parameter": 0.65, "slope_cm-1_per_GPa": 6.8, "kinetic_energy_and_motion": "O 53%, Si 47%"}, {"frequency_cm-1": 596, "symmetry": "B1g", "allowed_in": "Raman", "gruneisen_parameter": 0.65, "slope_cm-1_per_GPa": 6.8, "kinetic_energy_and_motion": "O 53%, Si 47%"}, {"frequency_cm-1": 683, "symmetry": "B3u", "allowed_in": "infrared", "gruneisen_parameter": 0.4, "slope_cm-1_per_GPa": 4.8, "kinetic_energy_and_motion": "Si 58%, O 42%"}, {"frequency_cm-1": 691, "symmetry": "B2g", "allowed_in": "Raman", "gruneisen_parameter": 0.42, "slope_cm-1_per_GPa": 5.1, "kinetic_energy_and_motion": "Si 58%, O 42%"}, {"frequency_cm-1": 755, "symmetry": "Ag", "allowed_in": "Raman", "gruneisen_parameter": 0.45, "slope_cm-1_per_GPa": 6.0, "kinetic_energy_and_motion": "Si 81%, O 19%; stretches Si–O"}, {"frequency_cm-1": 758, "symmetry": "B2u", "allowed_in": "infrared", "gruneisen_parameter": 0.47, "slope_cm-1_per_GPa": 6.3, "kinetic_energy_and_motion": "Si 74%, O 26%; stretches Si–O"}, {"frequency_cm-1": 759, "symmetry": "B3g", "allowed_in": "Raman", "gruneisen_parameter": 0.47, "slope_cm-1_per_GPa": 6.3, "kinetic_energy_and_motion": "Si 73%, O 27%; stretches Si–O"}, {"frequency_cm-1": 764, "symmetry": "B1u", "allowed_in": "infrared", "gruneisen_parameter": 0.47, "slope_cm-1_per_GPa": 6.3, "kinetic_energy_and_motion": "Si 79%, O 21%; stretches Si–O"}, {"frequency_cm-1": 797, "symmetry": "B3u", "allowed_in": "infrared", "gruneisen_parameter": 0.6, "slope_cm-1_per_GPa": 8.4, "kinetic_energy_and_motion": "Si 68%, O 32%; stretches Si–O"}, {"frequency_cm-1": 802, "symmetry": "B2g", "allowed_in": "Raman", "gruneisen_parameter": 0.59, "slope_cm-1_per_GPa": 8.3, "kinetic_energy_and_motion": "Si 66%, O 34%; stretches Si–O"}, {"frequency_cm-1": 974, "symmetry": "B2u", "allowed_in": "infrared", "gruneisen_parameter": 0.24, "slope_cm-1_per_GPa": 4.0, "kinetic_energy_and_motion": "O 82%, Si 18%; stretches Si–O"}, {"frequency_cm-1": 978, "symmetry": "B3g", "allowed_in": "Raman", "gruneisen_parameter": 0.24, "slope_cm-1_per_GPa": 4.2, "kinetic_energy_and_motion": "O 84%, Si 16%; stretches Si–O"}, {"frequency_cm-1": 984, "symmetry": "Au", "allowed_in": "neither Raman nor infrared", "gruneisen_parameter": 0.33, "slope_cm-1_per_GPa": 5.6, "kinetic_energy_and_motion": "O 76%, Si 24%; stretches Si–O"}, {"frequency_cm-1": 985, "symmetry": "B1g", "allowed_in": "Raman", "gruneisen_parameter": 0.33, "slope_cm-1_per_GPa": 5.7, "kinetic_energy_and_motion": "O 77%, Si 23%; stretches Si–O"}, {"frequency_cm-1": 991, "symmetry": "Ag", "allowed_in": "Raman", "gruneisen_parameter": 0.35, "slope_cm-1_per_GPa": 6.1, "kinetic_energy_and_motion": "O 78%, Si 22%; stretches Si–O"}, {"frequency_cm-1": 991, "symmetry": "B1u", "allowed_in": "infrared", "gruneisen_parameter": 0.35, "slope_cm-1_per_GPa": 6.1, "kinetic_energy_and_motion": "O 78%, Si 22%; stretches Si–O"}, {"frequency_cm-1": 1001, "symmetry": "B2u", "allowed_in": "infrared", "gruneisen_parameter": 0.1, "slope_cm-1_per_GPa": 1.8, "kinetic_energy_and_motion": "O 79%, Si 21%; stretches Si–O"}, {"frequency_cm-1": 1002, "symmetry": "B3g", "allowed_in": "Raman", "gruneisen_parameter": 0.08, "slope_cm-1_per_GPa": 1.4, "kinetic_energy_and_motion": "O 80%, Si 20%; stretches Si–O"}, {"frequency_cm-1": 1029, "symmetry": "Au", "allowed_in": "neither Raman nor infrared", "gruneisen_parameter": 0.22, "slope_cm-1_per_GPa": 3.9, "kinetic_energy_and_motion": "O 59%, Si 41%; stretches Si–O"}, {"frequency_cm-1": 1035, "symmetry": "B3u", "allowed_in": "infrared", "gruneisen_parameter": 0.23, "slope_cm-1_per_GPa": 4.3, "kinetic_energy_and_motion": "O 65%, Si 35%; stretches Si–O"}, {"frequency_cm-1": 1038, "symmetry": "B2g", "allowed_in": "Raman", "gruneisen_parameter": 0.21, "slope_cm-1_per_GPa": 3.8, "kinetic_energy_and_motion": "O 74%, Si 26%; stretches Si–O"}, {"frequency_cm-1": 1041, "symmetry": "B1g", "allowed_in": "Raman", "gruneisen_parameter": 0.23, "slope_cm-1_per_GPa": 4.2, "kinetic_energy_and_motion": "O 58%, Si 42%; stretches Si–O"}, {"frequency_cm-1": 1078, "symmetry": "Au", "allowed_in": "neither Raman nor infrared", "gruneisen_parameter": -0.01, "slope_cm-1_per_GPa": -0.3, "kinetic_energy_and_motion": "O 79%, Si 21%; stretches Si–O"}, {"frequency_cm-1": 1079, "symmetry": "B1g", "allowed_in": "Raman", "gruneisen_parameter": -0.03, "slope_cm-1_per_GPa": -0.6, "kinetic_energy_and_motion": "O 80%, Si 20%; stretches Si–O"}, {"frequency_cm-1": 1080, "symmetry": "Ag", "allowed_in": "Raman", "gruneisen_parameter": 0.23, "slope_cm-1_per_GPa": 4.3, "kinetic_energy_and_motion": "O 58%, Si 42%; stretches Si–O"}, {"frequency_cm-1": 1083, "symmetry": "B1u", "allowed_in": "infrared", "gruneisen_parameter": 0.23, "slope_cm-1_per_GPa": 4.4, "kinetic_energy_and_motion": "O 58%, Si 42%; stretches Si–O"}, {"frequency_cm-1": 1089, "symmetry": "B3u", "allowed_in": "infrared", "gruneisen_parameter": 0.25, "slope_cm-1_per_GPa": 4.8, "kinetic_energy_and_motion": "O 73%, Si 27%; stretches Si–O"}, {"frequency_cm-1": 1089, "symmetry": "B2u", "allowed_in": "infrared", "gruneisen_parameter": 0.14, "slope_cm-1_per_GPa": 2.7, "kinetic_energy_and_motion": "O 74%, Si 26%; stretches Si–O"}, {"frequency_cm-1": 1102, "symmetry": "B3g", "allowed_in": "Raman", "gruneisen_parameter": 0.15, "slope_cm-1_per_GPa": 2.9, "kinetic_energy_and_motion": "O 71%, Si 29%; stretches Si–O"}, {"frequency_cm-1": 1175, "symmetry": "B2g", "allowed_in": "Raman", "gruneisen_parameter": 0.28, "slope_cm-1_per_GPa": 5.7, "kinetic_energy_and_motion": "O 61%, Si 39%; stretches Si–O"}], "bulk_modulus_GPa": 57, "percent_change_of_axes_for_1_percent_of_volume": {"a": 0.26, "b": 0.26, "c": 0.47}}, "structure": {"cell": {"a": 13.56, "b": 7.699, "c": 4.632}, "sites": [["Ba", "4c", 0.0437, 0.25, 0.2155], ["Si", "8d", 0.1834, 0.5481, 0.6378], ["O", "4c", 0.3383, 0.25, 0.0446], ["O", "8d", 0.0865, 0.0374, 0.7618], ["O", "8d", 0.219, 0.0541, 0.3458]], "relaxed_in": "r²SCAN", "starting_structure": "a measured one from the Crystallography Open Database"}, "ground_state": {"method": "r²SCAN", "program": "dft", "energy_above_hull_meV_per_atom": 0, "magnetic_order": "none"}, "notes_on_the_results": {"notes": ["A separate calculation of its harmonic spectrum, by frozen waves, found no imaginary mode at its own wavevectors."]}, "run_times": {"this_property": ["r²SCAN relaxation in a fixed cell, 6 runs (32 atoms, 108 k-points): from 16 s (2 steps) to 33 s (6 steps) on 16 vCPUs (AMD EPYC), summing to 2.5 min.", "r²SCAN DFPT Γ-point phonons with their ground state, 3 runs (32 atoms, 24 k-points): 57 to 65 s each on 16 vCPUs (AMD EPYC), summing to 3.0 min.", "Together these used 88 vCPU-minutes."]}}